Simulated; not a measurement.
{"formula": "WN2", "space_group": "Fd-3m", "property": "surface energy and band edges", "of": {"face": "(3 1 1)", "terminations": ["half a plane of N, with W at 0.96 Å beneath it as cut", "half a plane of N, with W at 0.96 Å beneath it as cut"]}, "method": {"name": "r²SCAN on a slab", "program": "dft"}, "notes": ["The cut leaves half of one plane on each side, and a face that ends in a whole plane can have very different values.", "The cut breaks 5.0 W–N (1.84 Å) bonds per nm², for the two new faces together.", "The slab's two sides end in the same planes, but their atoms may lie differently, so its energy and stress are their means, and any pair of numbers has one for each.", "The slab is bare and stoichiometric. A learned potential (PET-OMat) chose its cut.", "The values leave out spin–orbit coupling."], "caution": "Some of these results are doubtful; see the notes after them.", "values": {"mean_surface_energy_J_per_m2": null, "ionisation_energy_eV": null, "electron_affinity_eV": null}, "structure": {"origin_choice": 2, "cell": {"a": 8.504}, "sites": [["W", "8a", 0.125, 0.125, 0.125], ["N", "16c", 0, 0, 0]], "relaxed_in": "r²SCAN", "starting_structure": "a calculated one from the Materials Project", "slab": {"atoms": 84, "thickness_A": 17.9, "surface_cell": {"a": 10.41, "b": 12.03, "gamma": 106.8}}}, "ground_state": {"method": "r²SCAN", "program": "dft", "energy_above_hull_meV_per_atom": 166, "magnetic_order": "none"}, "notes_on_the_results": {"notes": ["As cut, the slab has an electric field inside, from a polar cut or from charge that passes between its sides, and it wasn't relaxed. Another termination of this face needn't have one. Such a field tilts a slab's levels, and makes its energy depend on its thickness. So its figures are unreliable, and none is given as a value.", "The remaining notes are on the crystal's structure and ground state.", "The crystal's relaxation moved far from the starting structure.", "The crystal's relaxation began in space group I-42d with 6 atoms in the primitive cell, and ended within 0.03 Å of the higher symmetry of space group Fd-3m.", "Another structure of this formula, one from the Materials Project in space group P6_3/mmc, lies 59 meV per atom below the crystal.", "At its size, the gap in r²SCAN is typically 20 to 40% too narrow, by our tests, and can be under half the real one."], "on_the_method": {"known_error": "None applies, since it gives no value."}}, "run_times": {"this_property": ["The learned potential PET-OMat, first guess at the structure, which DFT may not use (6 atoms): 8 s on 4 vCPUs (AMD EPYC).", "The learned potential PET-OMat, screening and relaxations of candidate slabs, 3 runs (at most 128 atoms): from 2.1 min (1 face) to 5.8 min (7 faces) on 16 vCPUs (AMD EPYC), summing to 11 min.", "r²SCAN relaxation in a fixed cell, 7 runs (cell with vacuum): from 58 s (48 atoms, 9 k-points, 8 steps) to 3.2 min (84 atoms, 12 k-points, 7 steps) on 16 vCPUs (AMD EPYC), summing to 13 min.", "r²SCAN single point, 19 runs: from 13 s (36 atoms, 6 k-points, cell with vacuum) to 5.5 min (84 atoms, 30 k-points, cell with vacuum) on 16 vCPUs (AMD EPYC), summing to 26 min.", "r²SCAN single point, 5 runs: from 12 s (6 atoms, 175 k-points) to 42 s (6 atoms, 1,134 k-points) on 4 vCPUs (AMD EPYC), summing to 1.9 min.", "r²SCAN single point with band energies, 3 runs (cell with vacuum): from 86 s (60 atoms, 15 k-points, bands at 17 k-points) to 4.1 min (84 atoms, 27 k-points, bands at 11 k-points) on 16 vCPUs (AMD EPYC), summing to 7.6 min.", "r²SCAN single point with band energies (6 atoms, 5×5×5 k-mesh, bands at 1 k-point): 7 s on 4 vCPUs (AMD EPYC).", "HSE06 single point with band energies (6 atoms, 5×5×5 k-mesh, bands at 1 k-point): 19 s on 16 vCPUs (AMD EPYC).", "HSE06 single point (6 atoms, 5×5×5 k-mesh): 19 s on 16 vCPUs (AMD EPYC).", "HSE06 single point, 3 runs (cell with vacuum): from 89 s (48 atoms, 4 k-points) to 13 min (60 atoms, 8 k-points) on 16 vCPUs (AMD EPYC), summing to 16 min.", "Together these used 20 vCPU-hours.", "These runs were for 6 cuts of its faces together."]}}